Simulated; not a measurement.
{"formula": "BaCaPtAl", "space_group": "R3m", "property": "plasma frequency and Fermi velocity", "method": {"name": "r²SCAN+rVV10", "program": "The DFT code and BoltzTraP2 26.3.1", "known_error": "In our tests on 28 metals, its plasma frequencies missed the measured ones by 13% in the median and were mostly too high, most of all in the magnets Fe and FeSn, at 1.7 and 2.6 times the measured."}, "notes": ["BoltzTraP2 interpolated the bands from 438 irreducible k-points. The sums over the Fermi surface are at 300 K, without spin–orbit coupling. The plasma frequency is Drude's, unscreened. All electrons are taken to have one mean free path λ, which isn't calculated. Correlations that make electrons heavier are left out.", "These are the figures of the magnetic order that is given, and can change much with that order."], "caution": "The crystal's structure or ground state is in some doubt; see the notes after the results.", "values": {"plasma_frequency_eV": 3.2, "rms_fermi_velocity_1e5_m_per_s": 4.3, "resistivity_times_mean_free_path_1e-16_ohm_m2": 23.2, "lowest_plasma_frequency_eV": 1.86, "highest_plasma_frequency_eV": 3.7, "resistivity_times_mean_free_path_along_best_axis_1e-16_ohm_m2": 18.0, "resistivity_times_mean_free_path_along_worst_axis_1e-16_ohm_m2": 56.0, "spin_polarisation_of_current_percent": -17}, "structure": {"cell": {"a": 4.311, "c": 24.365}, "sites": [["Ba", "3a", 0, 0, 0], ["Ca", "3a", 0, 0, 0.1772], ["Pt", "3a", 0, 0, 0.4339], ["Al", "3a", 0, 0, 0.7647]], "relaxed_in": "r²SCAN+rVV10", "starting_structure": "a calculated one from the Alexandria database"}, "ground_state": {"method": "r²SCAN+rVV10", "program": "dft", "energy_above_hull_meV_per_atom": 106, "magnetic_order": "ferromagnetic", "kind_of_order_is_decided_in_this_method": false}, "notes_on_the_results": {"notes": ["The plasma frequency is 3.70 eV in the ab plane and 1.86 along c, with a root mean square of 3.20.", "The resistivity times λ is 18.0 × 10⁻¹⁶ Ω m² in the ab plane and 56.0 along c, with a harmonic mean of 23.2.", "The mean plasma frequency is 2.06 eV for the majority spin and 2.45 eV for the minority spin, which add in squares. In these sums the two spins have 0.35 and 0.34 states per eV and atom, with root-mean-square velocities of 3.90 and 4.67 × 10⁵ m/s. With one relaxation time, the current's spin polarisation is 17%, in favour of the minority spin.", "The remaining notes are on the crystal's structure and ground state.", "The magnetic order is undecided, since no order with opposed spins was tried. DFT often gives a metal weak moments that the real one lacks, so this one's may not be real."]}, "run_times": {"this_property": ["r²SCAN+rVV10 single point with band energies, 5 runs (4 atoms, 2,048 k-points, spin-polarised): from 25 s (bands at 320 k-points) to 58 s (bands at 438 k-points) on 16 vCPUs, summing to 3.0 min.", "BoltzTraP2, band interpolation and Boltzmann transport, 3 runs (4 atoms, 7 bands): from 6 s (66 irreducible k-points) to 9 s (438 irreducible k-points) on 4 vCPUs (AMD EPYC), summing to 21 s.", "Together these used 50 vCPU-minutes."]}}